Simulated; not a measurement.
{"formula": "YCuAgIn", "space_group": "F-43m", "property": "surface energy and work function", "of": {"face": "(1 0 0)", "terminations": ["YIn, with CuAg at 1.70 Å beneath it as cut", "CuAg, with YIn at 1.70 Å beneath it as cut"]}, "method": {"name": "r²SCAN on a slab", "program": "dft", "known_error": "In our r²SCAN tests, work functions were 0.2 eV too low on average and up to 0.7 (37 faces of 16 crystals), and five elements' mean surface energies within 21% of measurement; compounds' are untested."}, "notes": ["The surface stress is rough: in our test on one face of a metal, it went from 0.8 to 1.9 N/m with the mesh and the thickness.", "The cut breaks 8.7 Ag–In (2.94 Å), 8.7 Cu–Ag (3.39 Å), 8.7 Cu–In (2.94 Å), 8.7 Y–Ag (2.94 Å), 8.7 Y–Cu (2.94 Å) and 8.7 Y–In (3.39 Å) bonds per nm², for the two new faces together.", "The slab's two sides differ, so its energy and stress are their means, and any pair of numbers is in the order of the terminations.", "The slab is bare and stoichiometric. A learned potential (PET-OMat) chose its cut and starting positions, from which r²SCAN relaxed it, with its middle held. A reconstruction may have been missed, and no other thickness was tried."], "values": {"mean_surface_energy_J_per_m2": 1.3, "work_function_eV": [3.55, 4.11], "mean_tensile_surface_stress_averaged_over_directions_N_per_m": 1.6, "outer_atoms_move_out_from_slab_middle_A": [{"Y": 0.05, "In": -0.05}, {"Ag": 0.06, "Cu": -0.27}]}, "structure": {"cell": {"a": 6.789}, "sites": [["Y", "4a", 0, 0, 0], ["Cu", "4c", 0.25, 0.25, 0.25], ["Ag", "4d", 0.75, 0.75, 0.75], ["In", "4b", 0.5, 0.5, 0.5]], "relaxed_in": "r²SCAN", "starting_structure": "a calculated one from the Open Quantum Materials Database", "slab": {"atoms": 20, "thickness_A": 17.0, "surface_cell": {"a": 4.8, "b": 4.8, "gamma": 90.0}}}, "ground_state": {"method": "r²SCAN", "program": "dft", "energy_above_hull_meV_per_atom": 49, "magnetic_order": "none"}, "notes_on_the_results": {"notes": ["Another cut of this face gives 1.29 J/m², as the mean of its two sides.", "Another cut of this face gives 1.31 J/m²."]}, "run_times": {"this_property": ["The learned potential PET-OMat, first guess at the structure, which DFT may not use (4 atoms): 11 s on 4 vCPUs (AMD EPYC).", "The learned potential PET-OMat, screening and relaxations of candidate slabs, 3 runs (at most 112 atoms): from 24 s (1 face) to 2.2 min (8 faces) on 16 vCPUs, summing to 3.4 min.", "r²SCAN relaxation in a fixed cell, 6 runs (cell with vacuum): from 29 s (16 atoms, 64 k-points, 5 steps) to 2.5 min (32 atoms, 40 k-points, 4 steps) on 16 vCPUs (Intel Xeon), summing to 8.6 min.", "r²SCAN single point, 8 runs: from 30 s (16 atoms, 144 k-points, cell with vacuum) to 4.2 min (40 atoms, 72 k-points, cell with vacuum) on 16 vCPUs, summing to 13 min.", "r²SCAN single point, 4 runs: from 76 s (4 atoms, 2,448 k-points) to 2.4 min (4 atoms, 2,592 k-points) on 4 vCPUs (Intel Xeon), summing to 7.2 min.", "Together these used 7.1 vCPU-hours.", "These runs were for 6 cuts of its faces together."]}}